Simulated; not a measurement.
{"formula": "Y2FeGe4", "space_group": "Amm2", "property": "magnetic ground state among collinear orders", "method": {"name": "r²SCAN", "program": "dft", "known_error": "On metals of V to Ni other than oxides and halides in our tests, it told rightly whether a magnet has a net moment or is an antiferromagnet in 82 of 96, made strong magnets' net moments 14% too large on average, and gave moments to 13 of 22 that have no magnetic order. Its competing phases and elements may have used any of our builds. Put on one zero, their energies agreed within 0.13 meV per atom in nine of ten, but about one magnetic run in fifty ended in another state."}, "notes": ["The moments are spins alone, and a site's is that within a sphere whose radius is about 0.4 of its atom's shortest bond.", "r²SCAN puts the magnetic metals Cr, Fe and Co too low in energy beside many of their compounds, so one that has been made can seem unstable, most of all where that element is among its competing phases.", "Plain r²SCAN's moments in the antiferromagnetic metals that we tested were about right where the measured ones are large, but 1 to 2 μB too high where those are about 2 μB or less. Plain r²SCAN also gives moments, small or large, to many metals that have no magnetic order."], "caution": "Some of these results are doubtful; see the notes after them.", "structure": {"cell": {"a": 4.068, "b": 4.201, "c": 16.111}, "sites": [["Y", "2a", 0, 0, 0], ["Y", "2b", 0.5, 0, 0.2108], ["Fe", "2a", 0, 0, 0.7961], ["Ge", "2a", 0, 0, 0.3623], ["Ge", "2a", 0, 0, 0.6512], ["Ge", "2b", 0.5, 0, 0.5517], ["Ge", "2b", 0.5, 0, 0.8653]], "relaxed_in": "r²SCAN", "starting_structure": "a calculated one, made by putting other elements into a structure from the Materials Project or the Crystallography Open Database and relaxing it with the learned potential PET-OMat"}, "values": {"magnetic_order": "antiferromagnetic", "kind_of_order_is_decided_in_this_method": true, "net_moment_μB_per_formula_unit": 0.0, "site_moments_μB": {"Fe": [2.07, -2.07]}, "list_of_orders": [{"order": "the ground state's order (spins opposed in all of the Fe–Fe pairs at 4.14 Å, none at 4.20 Å and half at 8.18 Å)", "energy_meV_per_magnetic_atom": -26}, {"order": "spins opposed in all of the Fe–Fe pairs at 4.14 Å, none at 4.20 Å and none at 8.18 Å", "energy_meV_per_magnetic_atom": -22}, {"order": "spins opposed in all of the Fe–Fe pairs at 4.14 Å, none at 4.20 Å and all at 8.18 Å", "energy_meV_per_magnetic_atom": -22}, {"order": "spins opposed in none of the Fe–Fe pairs at 4.14 Å, all at 4.20 Å and half at 8.18 Å", "energy_meV_per_magnetic_atom": -14.1}, {"order": "parallel spins", "energy_meV_per_magnetic_atom": 0}]}, "ground_state": {"method": "r²SCAN", "program": "dft", "energy_above_hull_meV_per_atom": 29}, "notes_on_the_results": {"notes": ["By their coarse meshes of k-points, the list's energies can be several meV off.", "Spins are opposed in all of the Fe–Fe pairs at 4.07 Å and in none at 4.20 Å. The spins form (101) layers 2.0 Å apart, two up and two down.", "This is the lowest state found from 12 collinear starts. The list's distances and energies, per Fe, are from rougher runs with fewer k-points, on the structure relaxed from parallel spins. With the two compared states relaxed and with the full k-points, this state lies 65 meV per Fe below parallel spins. The list leaves out further states, from +10.0 up.", "This order ends lower than in the list, after a relaxation that strains the crystal by up to 1.9% and shifts atoms by up to 0.07 Å."]}}